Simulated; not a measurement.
{"formula": "Mg3Ga2S6", "space_group": "R3", "property": "dielectric response", "method": {"name": "r²SCAN perturbation theory, at 0 K", "program": "dft", "known_error": "In our tests against measurements, in r²SCAN, electronic permittivities of main-group and closed-shell compounds were typically 4% too high (65 crystals), and static ones under 20 were 4% off (85, mostly measured at room temperature)."}, "notes": ["The indices and the reflectance, at normal incidence, hold well below the gap and above the vibrations, and the polarisability is by Clausius and Mossotti's relation. A single permittivity is a mean over directions, and the single index and the reflectance follow from the mean electronic permittivity. The principal indices are listed lowest first, and the birefringence is their spread.", "Tensors have x along a and y in the plane of a and b, and a Born tensor is that of the atom at its site's listed position, with a row for each direction of the field. An element's sites are numbered in the structure's order.", "The listed frequencies are harmonic, at Γ and transverse, with each degenerate set given once. Stability away from Γ wasn't calculated.", "The static permittivity is for a cell that keeps its shape, so it leaves out any part from a piezoelectric strain.", "The remaining notes are on the crystal's structure and ground state.", "The gap in r²SCAN is typically 20 to 30% too narrow, by our tests."], "values": {"static_permittivity": 7.49, "electronic_permittivity": 4.38, "ionic_permittivity": 3.11, "refractive_index": 2.09, "principal_refractive_indices": [2.081, 2.098, 2.098], "birefringence": 0.016, "reflectance_below_the_gap": 0.125, "electronic_polarisability_Å3_per_formula_unit": 32.1, "static_permittivity_tensor": [[7.35, 0, 0], [0, 7.35, 0], [0, 0, 7.77]], "electronic_permittivity_tensor": [[4.4, 0, 0], [0, 4.4, 0], [0, 0, 4.33]], "born_charges_e": [{"site": "Mg", "mean": 1.93, "tensor": [[1.83, -0.03, 0.3], [-0.04, 1.85, 0], [0.25, -0.25, 2.1]]}, {"site": "Ga1", "mean": 2.67, "tensor": [[2.77, 0.6, 0], [-0.6, 2.77, 0], [0, 0, 2.49]]}, {"site": "Ga2", "mean": 2.64, "tensor": [[2.76, -0.61, 0], [0.61, 2.76, 0], [0, 0, 2.4]]}, {"site": "S1", "mean": -1.87, "tensor": [[-1.67, -0.03, 0], [0.03, -1.67, 0], [0, 0, -2.26]]}, {"site": "S2", "mean": -1.87, "tensor": [[-1.74, 0.07, 0], [-0.07, -1.74, 0], [0, 0, -2.12]]}, {"site": "S3", "mean": -1.76, "tensor": [[-1.94, -0.05, 0], [0.05, -1.94, 0], [0, 0, -1.4]]}, {"site": "S4", "mean": -1.87, "tensor": [[-1.14, -0.01, -0.34], [-0.01, -2.66, -0.08], [-0.27, 0.01, -1.8]]}], "infrared_active_frequencies_cm-1": [75, 94, 104, 109, 138, 163, 173, 257, 276, 289, 304, 315, 323, 329, 335, 338, 347, 362, 389, 409], "permittivity_that_each_adds": [0.05, 0.22, 0.16, 0.05, 0.3, 0.01, 0.06, 0.04, 0.05, 0.0, 0.09, 0.62, 0.07, 0.61, 0.35, 0.06, 0.08, 0.01, 0.04, 0.23], "other_optical_frequencies_cm-1": [], "highest_polar_longitudinal_frequency_cm-1": 441}, "structure": {"cell": {"a": 6.847, "c": 18.776}, "sites": [["Mg", "9b", 0.0048, 0.3163, 0], ["Ga", "3a", 0, 0, 0.1697], ["Ga", "3a", 0, 0, 0.5062], ["S", "3a", 0, 0, 0.2916], ["S", "3a", 0, 0, 0.6289], ["S", "3a", 0, 0, 0.9505], ["S", "9b", 0.0366, 0.3352, 0.1314]], "relaxed_in": "r²SCAN", "starting_structure": "a calculated one, made by putting other elements into a structure from the Materials Project or the Crystallography Open Database and relaxing it with the learned potential PET-OMat"}, "ground_state": {"method": "r²SCAN", "program": "dft", "energy_above_hull_meV_per_atom": 54, "magnetic_order": "none"}, "notes_on_the_results": {"notes": ["Of the 3.11 that the ions add to the mean permittivity, 0.62 comes from the vibration at 315 cm⁻¹ (kinetic energy 61% S, 24% Mg and 16% Ga), 0.61 from that at 329 cm⁻¹ (65% S, 23% Mg and 12% Ga) and 0.35 from that at 335 cm⁻¹ (54% S and 44% Mg). The lowest vibration that adds 0.1 or more is at 94 cm⁻¹ (62% S and 29% Ga), and adds 0.22. The polar vibrations' mean frequency, weighted by what each adds and taken over inverse squares, is 192 cm⁻¹. That leaves out those under 94 cm⁻¹, which together add only 0.05.", "The lowest optical vibration's kinetic energy is 48% S, 29% Mg and 23% Ga, and the highest one's 54% Mg and 45% S."]}, "run_times": {"this_property": ["r²SCAN DFPT Γ-point phonons, permittivity and Born charges with their ground state (11 atoms, 4×4×4 k-mesh, further k-points of its own for the field's response): 37 s on 16 vCPUs (Intel Xeon)."]}}